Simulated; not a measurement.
{"formula": "Cu8AuSe6", "space_group": "R-3", "property": "Mössbauer parameters", "of": {"nucleus": "197Au"}, "method": {"name": "r²SCAN", "program": "dft", "known_error": "Those of linear gold(I) were 11 to 38% too small, and those of square-planar gold(III) up to 1.9 mm/s off, most of all where the measured one is near zero."}, "notes": ["Spin–orbit coupling is left out, which can move the gradients at and beside Au. In our tests it moved some heavy elements' by next to nothing, and Bi's in Bi₂Se₃ by over half."], "values": {"sites": {"Au": {"isomer_shift_mm_per_s": null, "quadrupole_splitting_mm_per_s": -0.08, "Vzz_1e21_V_per_m2": -0.72, "asymmetry": 0, "Vzz_axis": "along c"}}}, "structure": {"cell": {"a": 6.736, "c": 20.813}, "sites": [["Cu", "6c", 0, 0, 0.4352], ["Cu", "18f", 0.024, 0.2673, 0.142], ["Au", "3a", 0, 0, 0], ["Se", "18f", 0.0057, 0.6557, 0.409]], "relaxed_in": "r²SCAN", "starting_structure": "a calculated one from the Alexandria database"}, "ground_state": {"method": "r²SCAN", "program": "dft", "energy_above_hull_meV_per_atom": 86, "magnetic_order": "none"}, "notes_on_the_results": {"notes": ["The parameters are for atoms at rest. Velocities are for the γ ray of 77.3 keV. The splitting has the sign of eQVzz, for the ground level's tabulated quadrupole moment Q of +547 mb (Stone, IAEA, INDC(NDS)-0833, 2021).", "At Au the isomer shift comes out as −1.04 mm/s.", "At Au, a coarser mesh of k-points changes the quadrupole splitting by 0.01 mm/s.", "By Löwdin's projections in the DFT code, Au's d orbitals hold 9.58 electrons, and dxy + dx²−y² − (dxz + dyz)/2 − dz² is −0.01, with z along the axis of Vzz. These counts move charge from anions to cations, so they compare only between sites with like neighbours, and to about 0.03 electron. A positive imbalance makes Vzz more positive, but uneven p orbitals, which aren't counted, often outweigh it.", "The isomer shift is against a source in Pt, from the density at the nucleus by a straight line that is fitted to the measured shifts of 12 sites. It misses those by nearly a fifth of their range, so the shift isn't given as a value."]}, "run_times": {"this_property": ["r²SCAN single point with electric field gradients (15 atoms, 700 k-points): 30 s on 16 vCPUs (Intel Xeon).", "r²SCAN single point with electric field gradients on a coarser k-mesh as a check (15 atoms, 432 k-points): 1.8 min on 4 vCPUs (Intel Xeon).", "r²SCAN single point (15 atoms, 432 k-points): 35 s on 16 vCPUs (Intel Xeon).", "Together these used 25 vCPU-minutes."]}}